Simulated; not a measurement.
{"formula": "C12H10O4S2", "space_group": "P-1", "property": "electric field gradients and quadrupole couplings", "method": {"name": "r²SCAN+rVV10", "program": "dft", "known_error": "In our tests on 74 crystals, 83 quadrupole couplings of various elements lay typically 10% from the measured ones, and within 25% four times in five, though small ones can be far off."}, "notes": ["The gradients are for atoms at rest. Vzz is the tensor's principal value of largest size. A coupling is the size of eQVzz/h, for the isotope's tabulated quadrupole moment Q (Stone, IAEA, INDC(NDS)-0833, 2021). A site's number counts its element's sites in the structure's order.", "Our tests had no ²H. Where water or a CH₃, NH₃ or NH₄ group turns, a measured coupling is an average, and can be far smaller.", "The remaining notes are on the crystal's structure and ground state.", "In a crystal of molecules, the gap in r²SCAN+rVV10 was typically 35 to 45% narrower than by G₀W₀ in our tests."], "caution": "Some of these results are doubtful; see the notes after them.", "values": {"sites": {"C1": {"Vzz_1e21_V_per_m2": -2.1, "asymmetry": 0.13}, "C2": {"Vzz_1e21_V_per_m2": 5.33, "asymmetry": 0.06}, "C3": {"Vzz_1e21_V_per_m2": -1.84, "asymmetry": 0.95}, "C4": {"Vzz_1e21_V_per_m2": -2.97, "asymmetry": 0.93}, "C5": {"Vzz_1e21_V_per_m2": 1.88, "asymmetry": 0.26}, "C6": {"Vzz_1e21_V_per_m2": 2.88, "asymmetry": 0.2}, "H1": {"Vzz_1e21_V_per_m2": 2.69, "asymmetry": 0.1, "isotope": "2H", "quadrupole_coupling_size_MHz": 0.186, "highest_NQR_line_MHz": 0.144}, "H2": {"Vzz_1e21_V_per_m2": 2.68, "asymmetry": 0.1, "isotope": "2H", "quadrupole_coupling_size_MHz": 0.185, "highest_NQR_line_MHz": 0.144}, "H3": {"Vzz_1e21_V_per_m2": 2.95, "asymmetry": 0.07, "isotope": "2H", "quadrupole_coupling_size_MHz": 0.204, "highest_NQR_line_MHz": 0.157}, "H4": {"Vzz_1e21_V_per_m2": 2.79, "asymmetry": 0.1, "isotope": "2H", "quadrupole_coupling_size_MHz": 0.193, "highest_NQR_line_MHz": 0.15}, "H5": {"Vzz_1e21_V_per_m2": 2.88, "asymmetry": 0.04, "isotope": "2H", "quadrupole_coupling_size_MHz": 0.199, "highest_NQR_line_MHz": 0.151}, "O1": {"Vzz_1e21_V_per_m2": 15.3, "asymmetry": 0.44, "Vzz_axis": "at 33° to its shortest bond (to C)", "isotope": "17O", "quadrupole_coupling_size_MHz": 9.49, "highest_NQR_line_MHz": 2.75}, "O2": {"Vzz_1e21_V_per_m2": -14.3, "asymmetry": 0.1, "Vzz_axis": "at 90° to its shortest bond (to C)", "isotope": "17O", "quadrupole_coupling_size_MHz": 8.84, "highest_NQR_line_MHz": 2.65}, "S": {"Vzz_1e21_V_per_m2": 16.8, "asymmetry": 0.6, "isotope": "33S", "quadrupole_coupling_size_MHz": 28.1, "highest_NQR_line_MHz": 14.9}}}, "structure": {"cell": {"a": 3.777, "b": 5.884, "c": 13.473, "alpha": 79.19, "beta": 90.42, "gamma": 73.99}, "sites": [["C", "2i", 0.0664, 0.0171, 0.4502], ["C", "2i", 0.1062, 0.7432, 0.0906], ["C", "2i", 0.2167, 0.1887, 0.2784], ["C", "2i", 0.2598, 0.3441, 0.1841], ["C", "2i", 0.2694, 0.8447, 0.3998], ["C", "2i", 0.3558, 0.9416, 0.303], ["H", "2i", -0.0071, 0.6972, 0.025], ["H", "2i", 0.0531, 0.0806, 0.8975], ["H", "2i", 0.3496, 0.6539, 0.4324], ["H", "2i", 0.3942, 0.7358, 0.0805], ["H", "2i", 0.5162, 0.8373, 0.2522], ["O", "2i", 0.0753, 0.5758, 0.1814], ["O", "2i", 0.4424, 0.2728, 0.1164], ["S", "2i", 0.0178, 0.6985, 0.6241]], "relaxed_in": "r²SCAN+rVV10", "starting_structure": "a measured one from the Crystallography Open Database"}, "ground_state": {"method": "r²SCAN+rVV10", "program": "dft", "energy_above_hull_meV_per_atom": 221, "magnetic_order": "none"}, "notes_on_the_results": {"notes": ["By Löwdin's projections, O1's p orbital along the axis of Vzz holds 1.28 electrons, and the two across it 1.71 each on average; O2's p orbital along the axis of Vzz holds 1.81 electrons, and the two across it 1.48 each on average. These counts move charge from anions to cations, so they compare only between sites with like neighbours, and to about 0.03 electron. In our tests such counts followed large changes of a gradient, but not always those of about 10%.", "Where the asymmetry is near 1, Vzz's sign and axis say little.", "The remaining notes are on the crystal's structure and ground state.", "Its volume ends 7% smaller than in the measured structure from which it began. The calculation leaves out thermal and zero-point expansion."]}, "run_times": {"this_property": ["r²SCAN+rVV10 single point with electric field gradients (28 atoms, 160 k-points): 13 s on 16 vCPUs (AMD EPYC).", "r²SCAN+rVV10 single point (28 atoms, 160 k-points): 19 s on 16 vCPUs (AMD EPYC).", "Together these used 8.5 vCPU-minutes."]}}